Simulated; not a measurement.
{"formula": "RbPa3S6", "space_group": "P2_1/m", "property": "plasma frequency and Fermi velocity", "method": {"name": "r²SCAN+rVV10", "program": "The DFT code and BoltzTraP2 26.3.1", "known_error": "In our tests on 28 metals, its plasma frequencies missed the measured ones by 13% in the median and were mostly too high, most of all in the magnets Fe and FeSn, at 1.7 and 2.6 times the measured."}, "notes": ["BoltzTraP2 interpolated the bands from 834 irreducible k-points. The sums over the Fermi surface are at 300 K, without spin–orbit coupling. The plasma frequency is Drude's, unscreened. All electrons are taken to have one mean free path λ, which isn't calculated. Correlations that make electrons heavier are left out.", "In reality an actinide's 5f bands are much changed by spin–orbit coupling and by correlation, which are left out, so these figures are only a rough guide wherever those bands reach the Fermi level.", "These are the figures of the magnetic order that is given, and can change much with that order.", "The remaining notes are on the crystal's structure and ground state.", "Few compounds of Pa have been made, so a missing competing phase is likelier than usual.", "A partly filled 5f shell has several states in r²SCAN, and a calculation can end in one that is up to 0.1 eV per atom above the lowest, with another gap and another ranking of the magnetic orders.", "r²SCAN puts the filled 5f levels of protactinium too high and the empty ones too low, which can close a gap, and then makes its magnetic order unreliable.", "r²SCAN+rVV10 can give a metal moments that are too large, or that the real one lacks, and can choose the wrong order."], "caution": "The crystal's structure or ground state is in some doubt; see the notes after the results.", "structure": {"cell": {"a": 11.401, "b": 4.087, "c": 11.607, "beta": 107.7}, "sites": [["Rb", "2e", 0.0823, 0.25, 0.1906], ["Pa", "2e", 0.1633, 0.25, 0.5739], ["Pa", "2e", 0.4988, 0.25, 0.335], ["Pa", "2e", 0.6803, 0.25, 0.0113], ["S", "2e", 0.1561, 0.25, 0.9384], ["S", "2e", 0.3737, 0.25, 0.5089], ["S", "2e", 0.4735, 0.25, 0.0922], ["S", "2e", 0.6701, 0.25, 0.7667], ["S", "2e", 0.734, 0.25, 0.2743], ["S", "2e", 0.9274, 0.25, 0.5896]], "relaxed_in": "r²SCAN+rVV10", "starting_structure": "a calculated one from the Alexandria database"}, "values": {"plasma_frequency_eV": 0.79, "rms_fermi_velocity_1e5_m_per_s": 1.03, "resistivity_times_mean_free_path_1e-16_ohm_m2": 88.9, "lowest_plasma_frequency_eV": 0.35, "highest_plasma_frequency_eV": 1.17, "resistivity_times_mean_free_path_along_best_axis_1e-16_ohm_m2": 44.1, "resistivity_times_mean_free_path_along_worst_axis_1e-16_ohm_m2": 379, "spin_polarisation_of_current_percent": 100}, "ground_state": {"method": "r²SCAN+rVV10", "program": "dft", "energy_above_hull_meV_per_atom": 66, "magnetic_order": "ferromagnetic"}, "notes_on_the_results": {"notes": ["The plasma frequency is 1.17 eV along b, 0.63 at 3° from a and 0.35 at 3° from the normal to the ab plane, with a root mean square of 0.79.", "The resistivity times λ is 44.1 × 10⁻¹⁶ Ω m² along b, 118 at 2° from a and 379 at 2° from the normal to the ab plane, with a harmonic mean of 88.9.", "The mean plasma frequency is 0.79 eV for the majority spin and 0.00 eV for the minority spin, which add in squares. In these sums the two spins have 0.58 and 0.00 states per eV and atom. With one relaxation time, the current's spin polarisation is 100%, in favour of the majority spin.", "The remaining notes are on the crystal's structure and ground state.", "The ground state's moments on protactinium are the spins alone, without the orbital moments that spin–orbit coupling brings. The real moments on protactinium, and their order, may be quite different, or they may vanish."]}, "run_times": {"this_property": ["r²SCAN+rVV10 single point with band energies, 8 runs (20 atoms, 288 k-points, spin-polarised): from 2.2 min (bands at 117 k-points) to 4.7 min (bands at 320 k-points) on 16 vCPUs (Intel Xeon), summing to 28 min.", "BoltzTraP2, band interpolation and Boltzmann transport, 4 runs (20 atoms, 21 bands): from 6 s (49 irreducible k-points) to 11 s (834 irreducible k-points) on 4 vCPUs (AMD EPYC), summing to 30 s.", "Together these used 7.5 vCPU-hours."]}}